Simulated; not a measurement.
{"formula": "Li7O2Br3", "space_group": "I4/mmm", "property": "orbital make-up of the electronic states", "method": {"name": "r²SCAN, with Löwdin's projections of the states", "program": "our DFT code", "known_error": "In our tests on 61 crystals, our DFT code and VASP agreed within 0.05 eV on a centre and 1 point on a share nine times in ten, but another choice of orbitals often changes a share by 10 to 60% of itself, and typically moves a centre by 0.1 eV, or by 0.3 for an early metal's d and 0.7 for a metal's p."}, "notes": ["Our DFT code projects the states on free atoms' orbitals, made orthogonal by Löwdin's method, and our own script averages over energy, so counts and shares are approximate.", "A shell's centre is the mean energy of the middle 80% of its filled states, over all its element's atoms, and its marks are the means around their 10% and 90% points. Its count includes its share of the bonds, so a formally empty shell has one too.", "What a shell has below the lowest energy that is counted, as in the 2s bands of N, O and F, is left out, so its count can be short.", "Energies are from the valence-band top, and states are counted down to −12 eV. A shell may have gaps between its marks, so its centre is a mean and needn't be a level. Weight in a distant band can pull a mark far out, and the centre too.", "The shares of the highest filled and the lowest empty state are means over any states that are degenerate with them. Those within 0.3 eV can differ, since a flatter band nearby can outweigh that state.", "These states are calculated without spin–orbit coupling, which would split Br 4p.", "The remaining notes are on the crystal's structure and ground state.", "The gap in r²SCAN is typically 20 to 30% too narrow, by our tests."], "caution": "Some of these results are doubtful; see the notes after them.", "structure": {"cell": {"a": 3.931, "c": 21.619}, "sites": [["Li", "2a", 0, 0, 0], ["Li", "4e", 0, 0, 0.1785], ["Li", "8g", 0, 0.5, 0.0923], ["O", "4e", 0, 0, 0.0912], ["Br", "2b", 0, 0, 0.5], ["Br", "4e", 0, 0, 0.3119]], "relaxed_in": "r²SCAN", "starting_structure": "a calculated one from the Materials Project"}, "values": {"filled_shells": {"O 2p": {"electrons_per_atom": 5.5, "centre_eV": -0.65, "lower_mark_eV": -2.0, "upper_mark_eV": -0.2}, "Br 4p": {"electrons_per_atom": 5.7, "centre_eV": -2.56, "lower_mark_eV": -3.6, "upper_mark_eV": -1.0}}, "shares_within_0.3_eV_of_the_valence_band_top_percent": {"O 2p": 77, "Br 4p": 19, "the rest": 4}, "shares_within_0.3_eV_of_the_conduction_band_bottom_percent": {"Br 4p": 2, "O 2p": 1, "the rest": 97}, "shares_of_the_highest_filled_state_percent": {"O 2p": 76, "Br 4p": 20, "the rest": 4}, "shares_of_the_lowest_empty_state_percent": {"the rest": 100}}, "ground_state": {"method": "r²SCAN", "program": "our DFT code", "energy_above_hull_meV_per_atom": 23, "magnetic_order": "none"}, "notes_on_the_results": {"notes": ["The rest of the states lies in shells that aren't named, such as most elements' outer s, or in no orbital, as between the atoms. At the conduction-band bottom it is so large that the named shells are a poor description. Most metals' empty p shells aren't projected on, so their neighbours' counts and shares take in part of that weight."]}, "run_times": {"this_property": ["Our DFT code, r²SCAN single point with density of states (12 atoms, 7×7×7 k-mesh, 14×14×14 k-mesh for the density of states): 12 s on 16 vCPUs (AMD EPYC)."]}}